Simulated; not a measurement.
{"formula": "MgRh3O6", "space_group": "P2/m", "property": "band gap", "method": {"name": "HSE06, without phonons or spin–orbit coupling", "program": "dft", "known_error": "In our tests HSE06 left no gap in two magnets that are measured to have one of about 1 eV or more."}, "notes": ["The calculation keeps the crystal's symmetry, so it could miss a gap that needs orbitals or charges to order, or atoms to pair.", "Spin–orbit coupling, which is left out, can open a gap in a partly filled 4d or 5d shell.", "An atomic sphere holds only a third to three quarters of a 4d or 5d ion's spin.", "The remaining notes are on the crystal's structure and ground state.", "Without a U, r²SCAN can turn an insulating oxide or halide with moments into a metal.", "r²SCAN can give a metal moments that are too large, or that the real one lacks, and can choose the wrong order."], "values": {"band_gap_eV": 0.0, "sizes_of_the_largest_moments_within_atomic_spheres_μB": {"Rh": 0.53}}, "structure": {"cell": {"a": 6.056, "b": 3.074, "c": 6.189, "beta": 109.08}, "sites": [["Mg", "1a", 0, 0, 0], ["Rh", "1e", 0.5, 0.5, 0], ["Rh", "1f", 0, 0.5, 0.5], ["Rh", "1g", 0.5, 0, 0.5], ["O", "2m", 0.1846, 0, 0.4711], ["O", "2m", 0.4154, 0, 0.1674], ["O", "2n", 0.1404, 0.5, 0.8455]], "relaxed_in": "r²SCAN", "starting_structure": "a calculated one from the Alexandria database"}, "ground_state": {"method": "r²SCAN", "program": "dft", "energy_above_hull_meV_per_atom": 73, "band_gap_eV": 0.0, "magnetic_order": "ferrimagnetic"}, "notes_on_the_results": {"notes": ["Neither spin has a gap at the Fermi level in HSE06."]}, "run_times": {"this_property": ["HSE06 single point with band energies, 2 runs (10 atoms, 150 k-points, bands at 12 k-points, spin-polarised): 58 s each on 16 vCPUs (AMD EPYC).", "PBEsol+U single point, 4 runs (10 atoms, 30 k-points, spin-polarised): 7 to 9 s each on 4 vCPUs (AMD EPYC), summing to 32 s.", "PBEsol+U search for the lowest filling of the orbitals (10 atoms, 30 k-points, spin-polarised, light settings): 30 s on 4 vCPUs (AMD EPYC).", "PBEsol+U single point, 2 runs (10 atoms, 30 k-points, spin-polarised): 10 to 17 s each on 4 vCPUs (AMD EPYC).", "Together these used 37 vCPU-minutes."]}}